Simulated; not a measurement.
{"material": "amorphous Sb₃₅Te₆₅", "nominal_atomic_percent": {"Sb": 35.0, "Te": 65.0}, "how_its_cells_were_made": "A learned potential (a NEP) cooled 6 melts of about 99 atoms (starting temperature 1200 K) at 2.1 to 6.3 K/ps, under 0.3 GPa, and another, PET-MAD, annealed them. VASP, in r²SCAN+rVV10 without spin, then relaxed each glass's atoms and volume at 0 K. The melts were cooled under a load, which was chosen to bring six trial glasses near their measured densities. So fast a quench leaves more disorder than a real glass has, and the composition may really crystallise or unmix.", "cell": "Number 3 of 6. One cell's values scatter about the glass's.", "atoms_in_the_cell": {"Sb": 36, "Te": 66}, "structure": {"method": "A learned potential's quench, last relaxed in r²SCAN+rVV10 by our DFT code.", "cubic_cell_side_angstrom": 15.332, "positions_angstrom": {"Sb": [[13.27, 1.46, 1.27], [1.93, 7.61, 13.97], [2.21, 2.67, 13.18], [14.41, 4.59, 14.63], [5.23, 4.49, 1.08], [12.74, 13.5, 9.27], [6.28, 15.23, 3.09], [3.36, 3.35, 9.09], [10.93, 1.65, 11.14], [6.52, 9.8, 6.86], [11.52, 3.33, 7.48], [1.79, 0.09, 4.15], [4.36, 14.48, 6.72], [3.02, 12.99, 14.34], [2.96, 6.38, 5.45], [8.61, 6.48, 15.32], [7.66, 2.62, 7.81], [8.31, 1.6, 15.17], [2.84, 14.7, 10.49], [7.42, 9.95, 11.2], [5.52, 10.75, 1.88], [13.38, 9.66, 8.73], [14.62, 4.1, 4.32], [11.95, 5.75, 10.93], [11.91, 15.28, 4.2], [15.09, 5.73, 8.28], [10.33, 9.18, 5.59], [6.63, 7.3, 3.66], [8.57, 13.2, 8.53], [4.63, 6.16, 11.66], [15.1, 10.65, 1.27], [11.74, 12.64, 14.8], [6.93, 6.34, 9.83], [0.98, 12.38, 7.1], [10.18, 9.32, 1.28], [14.91, 8.61, 4.71]], "Te": [[5.95, 7.37, 0.53], [2.61, 4.76, 0.27], [13.86, 10.98, 13.72], [2.41, 10.18, 0.3], [0.75, 5.13, 12.36], [12.63, 4.08, 2.12], [7.1, 13.4, 6.14], [7.87, 4.19, 13.87], [9.16, 5.26, 2.59], [4.2, 1.55, 4.83], [5.35, 9.03, 9.43], [4.99, 0.63, 9.05], [11.75, 11.52, 2.08], [6.7, 12.32, 15.11], [11.41, 7.64, 3.4], [4.94, 1.16, 0.85], [8.33, 2.47, 2.53], [14.26, 13.77, 3.99], [1.09, 8.34, 7.06], [8.29, 13.89, 1.43], [5.28, 9.72, 13.27], [2.77, 6.23, 9.52], [15.27, 12.2, 9.75], [3.41, 11.3, 11.91], [9.24, 3.83, 5.81], [0.83, 2.3, 2.67], [14.9, 13.64, 1.04], [11.33, 7.67, 7.83], [9.87, 10.66, 13.83], [4.78, 3.34, 11.71], [5.54, 4.57, 7.61], [8.69, 3.97, 10.09], [6.45, 12.93, 10.47], [1.32, 9.38, 11.7], [11.8, 4.99, 13.63], [13.61, 3.65, 10.02], [1.24, 3.8, 6.76], [12.63, 11.15, 5.94], [4.28, 15.25, 12.84], [4.58, 12.93, 3.45], [1.06, 1.53, 10.67], [7.87, 10.13, 3.38], [12.09, 8.72, 14.22], [5.03, 4.72, 3.94], [8.44, 13.64, 12.26], [1.14, 10.79, 3.9], [14.01, 7.76, 10.92], [1.04, 6.47, 3.29], [13.0, 5.92, 6.14], [0.38, 13.55, 13.48], [3.63, 11.83, 7.79], [7.84, 7.31, 6.35], [11.08, 1.23, 14.67], [10.48, 0.81, 8.47], [11.61, 11.16, 10.34], [14.76, 7.64, 0.06], [14.61, 1.76, 14.01], [8.59, 7.43, 12.0], [2.42, 0.0, 1.11], [10.67, 13.14, 5.8], [1.36, 15.2, 7.16], [4.32, 8.76, 4.49], [8.94, 10.32, 8.37], [12.47, 14.68, 11.79], [8.17, 1.04, 11.73], [13.35, 1.71, 5.97]]}}, "density": {"method": "The volume that VASP's r²SCAN+rVV10 gave after the learned potential's quench.", "known_error": "It was about 4% under the measured density in 32 chalcogenide glasses and films.", "g_per_cm3": 5.9}, "thermal_conductivity": {"method": "Calculated by the harmonic theory of Allen and Feldman, in r²SCAN+rVV10 without spin, by our plane-wave PAW DFT code. That relaxed the cell's atoms again at its volume, to 0.003 eV/Å, and found its force constants by perturbation theory, at 300 eV and Γ. They were interpolated to 4×4×4 wavevectors. The long-ranged forces of the Born charges are left out in this cell, where the filled and empty levels at that k-point, which may be a defect's, lie within 0.5 eV, and the levels there are smeared by 0.05 eV. A mode's diffusivity sums its couplings to the others by the heat flux, and we gave that sum's delta function a Gaussian's standard deviation of 0.26 meV, which is four spacings of the lower half of the modes. The modes have Bose–Einstein statistics, and the structure is frozen at every temperature. Anharmonicity, the long free paths of sound waves, any electrons' heat and a film's interfaces are left out.", "known_error": "It usually reads low, and it failed its check on changes. For about 35 chalcogenide glasses and films at room temperature, it gave a median of about 0.75 of the measured value, and 0.6 to 1.15 for eight in ten. Most bulk selenides read about 0.7, as did Ge₂Sb₂Te₅, the best-measured film, while one laboratory's films and two Te-rich glasses mostly read high. It followed the changes among bulk Ge–Ga–Se glasses, but among like tellurides it did worse than assuming none. Other temperatures are unchecked, and many such glasses soften or crystallise below 600 K.", "at_300_k_w_per_m_k": 0.165, "along_x_y_and_z_at_300_k_w_per_m_k": [0.153, 0.18, 0.161], "by_temperature_w_per_m_k": {"100 K": 0.154, "150 K": 0.16, "200 K": 0.163, "250 K": 0.164, "300 K": 0.165, "400 K": 0.165, "500 K": 0.166, "600 K": 0.166}}, "notes_on_the_results": {"remarks": ["6 of the 6 melts showed Bragg peaks at first, and ended amorphous only when cooled again, faster."]}, "run_times": ["r²SCAN+rVV10 relaxation, perturbation theory and Allen–Feldman sums in our DFT code (102 atoms): 3,831 s on 16 vCPUs (AMD EPYC)."]}